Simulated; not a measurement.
{"formula": "Al2O3", "space_group": "C2/m", "property": "surface energy and band edges", "of": {"face": "(0 0 1)", "termination": "O, with Al at 0.63 Å beneath it as cut"}, "method": {"name": "r²SCAN on a slab, with HSE06 for the band edges that are marked so", "program": "dft", "known_error": "In our tests on ten faces, ionisation energies were on average 0.4 eV off in HSE06 and 0.8 in r²SCAN, and up to 1.1 and 1.7 too low (MgO), and seven faces' affinities 0.3 and 0.4 eV off on average, and up to 0.9 and 1.2; the surface energy is untested."}, "notes": ["The band edges are the crystal's own, and leave out the face's states in the gap.", "The cut breaks 23.3 Al–O (2.00 Å) bonds per nm², for the two new faces together.", "The slab is bare and stoichiometric. A learned potential (PET-OMat) chose its cut and starting positions, from which r²SCAN relaxed it, with its middle held. A reconstruction may have been missed.", "The remaining notes are on the crystal's structure and ground state.", "A real form can lie above another if it is made at high pressure or temperature. DFT can also misrank two forms, as r²SCAN puts rutile above anatase, and hcp Co above bcc.", "The gap in r²SCAN is typically 20 to 30% too narrow, by our tests."], "values": {"surface_energy_J_per_m2": 1.74, "ionisation_energy_eV": 8.37, "electron_affinity_eV": 2.82, "ionisation_energy_hse06_eV": 9.19, "electron_affinity_hse06_eV": 2.62, "gap_at_face_eV": 3.7, "filled_surface_states_above_valence_top_eV": 1.53, "empty_surface_states_below_conduction_bottom_eV": 0.32, "tensile_surface_stress_averaged_over_directions_N_per_m": -1.0, "outer_atoms_move_out_from_slab_middle_A": {"O": -0.17}}, "measured": ["Measured on Al2O3 (amorphous): electron affinity 3 eV.", "Measured on Al2O3 (phase not stated): electron affinity 1.92 eV.", "Measured on Al2O3 (phase not stated): mean surface energy 0.905 J/m² (polycrystal).", "Measured on Al2O3 (phase not stated): mean surface energy 0.905 J/m² (face)."], "structure": {"cell": {"a": 11.807, "b": 2.909, "c": 5.62, "beta": 104.06}, "sites": [["Al", "4i", 0.0904, 0, 0.2957], ["Al", "4i", 0.342, 0, 0.1828], ["O", "4i", 0.1606, 0, 0.6089], ["O", "4i", 0.1734, 0, 0.067], ["O", "4i", 0.4951, 0, 0.7572]], "relaxed_in": "r²SCAN", "starting_structure": "a measured one from the Crystallography Open Database", "slab": {"atoms": 40, "thickness_A": 21.8, "surface_cell": {"a": 2.91, "b": 6.08, "gamma": 76.2}}}, "ground_state": {"method": "r²SCAN", "program": "dft", "energy_above_hull_meV_per_atom": 20, "magnetic_order": "none"}, "notes_on_the_results": {"notes": ["The remaining notes are on the crystal's structure and ground state.", "The crystal lies 20 meV per atom above another structure of this formula, a measured one (COD 2300448) in space group R-3c."]}, "run_times": {"this_property": ["The learned potential PET-OMat, first guess at the structure, which DFT may not use (10 atoms): 9 s on 4 vCPUs (Intel Xeon).", "The learned potential PET-OMat, screening and relaxations of candidate slabs, 3 runs (at most 128 atoms): from 58 s (1 face) to 4.5 min (15 faces) on 16 vCPUs, summing to 6.5 min.", "r²SCAN relaxation in a fixed cell, 6 runs (18 k-points, cell with vacuum): from 13 s (30 atoms, 4 steps) to 92 s (50 atoms, 5 steps) on 16 vCPUs, summing to 2.8 min.", "r²SCAN single point, 8 runs: from 4 s (10 atoms, 140 k-points) to 15 s (30 atoms, 21 k-points, cell with vacuum) on 4 vCPUs (AMD EPYC), summing to 69 s.", "r²SCAN single point, 4 runs (cell with vacuum): from 9 s (40 atoms, 28 k-points) to 20 s (50 atoms, 21 k-points) on 16 vCPUs, summing to 59 s.", "r²SCAN single point with band energies, 3 runs (cell with vacuum): from 13 s (40 atoms, 28 k-points, bands at 43 k-points) to 34 s (40 atoms, 28 k-points, bands at 44 k-points) on 16 vCPUs, summing to 77 s.", "r²SCAN single point with band energies, 2 runs (10 atoms, 80 k-points, bands at 1 k-point): 2 to 3 s each on 4 vCPUs (AMD EPYC).", "HSE06 single point with band energies (10 atoms, 80 k-points, bands at 2 k-points): 20 s on 16 vCPUs (AMD EPYC).", "HSE06 single point, 3 runs (30 atoms, cell with vacuum): from 49 s (10 k-points) to 59 s (15 k-points) on 16 vCPUs, summing to 2.7 min.", "Together these used 4.0 vCPU-hours.", "These runs were for 3 cuts of its faces together."]}}